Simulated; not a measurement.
{"material": "amorphous B₄₆H₃₈N₁₆ at 1.966 g/cm³", "nominal_atomic_percent": {"B": 46.0, "H": 38.0, "N": 16.0}, "how_its_cells_were_made": "Learned potentials (NEPs) cooled 6 melts of about 135 atoms (starting temperature 3100 to 3300 K) at 6.8 to 7.2 K/ps, at the stated density. Of several coolings of each, the amorphous one of lowest energy was annealed by the learned potential PET-MAD. The amorphous ones were 5 from NEP89. VASP, in r²SCAN+rVV10 without spin, then relaxed each glass's atoms at 0 K. Springs hindered gas molecules from forming while it was hot. The density is an input. So fast a quench leaves far more dangling bonds than a real film has, and the composition may really crystallise or unmix.", "remarks": ["Some of these results are doubtful; see the notes after them."], "cell": "Number 2 of 5. One cell's values scatter about the glass's.", "atoms_in_the_cell": {"B": 62, "H": 52, "N": 22}, "structure": {"method": "A learned potential's quench, last relaxed in r²SCAN+rVV10 by our DFT code.", "cubic_cell_side_angstrom": 9.549, "positions_angstrom": {"B": [[4.74, 8.97, 5.38], [3.98, 9.15, 0.49], [7.2, 1.67, 7.03], [3.1, 2.5, 4.63], [1.93, 9.1, 2.22], [1.33, 4.31, 3.18], [5.17, 0.63, 7.8], [1.18, 0.9, 2.98], [0.03, 7.88, 6.65], [0.47, 8.66, 8.17], [0.13, 5.28, 0.16], [7.69, 0.7, 1.16], [2.77, 3.35, 3.18], [8.81, 6.27, 6.69], [0.59, 3.57, 5.84], [0.13, 4.49, 4.41], [1.94, 2.48, 5.85], [7.07, 3.13, 4.52], [8.34, 2.43, 3.47], [8.9, 2.91, 4.95], [1.48, 7.85, 9.53], [9.27, 8.03, 9.47], [4.41, 7.36, 8.31], [5.7, 5.34, 8.8], [9.0, 3.57, 7.37], [9.35, 3.59, 2.91], [5.6, 8.63, 2.82], [4.76, 6.78, 1.03], [2.33, 6.71, 8.46], [2.09, 3.95, 4.78], [0.88, 6.58, 5.97], [4.56, 4.12, 1.17], [5.36, 1.57, 1.35], [5.59, 3.01, 8.63], [2.76, 1.6, 3.21], [7.68, 3.02, 6.33], [8.58, 7.64, 8.0], [3.53, 7.24, 3.27], [7.68, 4.17, 3.04], [7.43, 4.34, 7.38], [1.42, 5.09, 8.46], [1.51, 2.7, 2.22], [9.48, 1.92, 2.32], [0.45, 1.8, 5.53], [0.22, 6.83, 0.96], [7.27, 8.09, 2.65], [8.49, 6.46, 9.3], [4.12, 0.58, 3.03], [8.87, 0.58, 3.27], [1.66, 6.13, 0.35], [3.63, 2.13, 9.07], [7.3, 5.69, 5.98], [8.33, 5.66, 4.24], [6.08, 6.64, 6.58], [6.72, 8.81, 6.98], [2.05, 5.91, 7.0], [6.47, 4.15, 5.91], [1.72, 7.64, 7.09], [9.0, 5.18, 8.08], [1.9, 1.16, 4.68], [0.57, 5.06, 6.84], [6.81, 4.93, 4.4]], "H": [[1.67, 2.88, 1.07], [4.49, 6.02, 4.73], [0.24, 6.75, 2.12], [3.7, 3.98, 8.06], [2.34, 2.22, 6.94], [7.97, 0.35, 5.7], [8.84, 0.16, 4.36], [6.72, 1.25, 8.99], [3.1, 5.5, 6.67], [4.05, 8.11, 7.49], [1.06, 6.67, 4.81], [4.24, 2.6, 4.94], [2.49, 5.81, 1.14], [1.91, 8.14, 3.97], [7.34, 0.06, 0.19], [4.83, 3.76, 3.18], [7.33, 8.05, 7.92], [5.3, 4.07, 6.09], [3.48, 6.37, 8.56], [3.2, 0.26, 8.21], [6.57, 7.99, 5.1], [2.77, 4.77, 5.17], [5.83, 5.39, 3.93], [8.8, 2.41, 0.33], [5.23, 1.43, 5.82], [0.09, 1.03, 0.35], [6.2, 2.31, 4.4], [1.95, 4.04, 8.64], [2.95, 6.52, 5.14], [0.08, 1.04, 6.34], [5.87, 9.04, 7.96], [4.07, 2.87, 6.96], [7.0, 2.7, 1.42], [5.4, 6.53, 2.93], [2.44, 8.44, 6.63], [9.14, 7.34, 3.26], [1.57, 5.34, 2.68], [6.98, 4.37, 2.07], [3.74, 8.42, 5.6], [1.96, 0.33, 0.34], [9.38, 4.34, 0.81], [3.9, 5.05, 2.97], [8.42, 7.72, 4.6], [9.33, 8.69, 5.83], [8.9, 8.78, 1.62], [2.47, 2.19, 9.3], [7.21, 7.33, 1.72], [0.79, 0.27, 8.05], [3.73, 1.0, 6.27], [2.23, 0.12, 5.14], [9.44, 2.75, 8.11], [7.37, 6.31, 0.14]], "N": [[2.37, 8.05, 3.06], [4.71, 2.73, 0.56], [3.99, 0.61, 8.76], [4.77, 0.23, 1.67], [4.17, 3.07, 7.95], [7.42, 0.4, 6.55], [4.78, 7.19, 2.46], [5.97, 8.03, 5.93], [6.21, 1.67, 8.19], [6.46, 4.17, 8.53], [5.44, 6.4, 7.83], [4.04, 4.11, 2.61], [4.9, 9.37, 3.93], [4.57, 7.83, 0.13], [3.65, 6.49, 4.42], [4.71, 0.72, 6.34], [2.32, 9.01, 0.75], [4.93, 5.36, 0.55], [8.26, 7.19, 3.75], [8.97, 1.57, 0.89], [8.2, 9.27, 2.23], [6.7, 1.75, 1.58]]}}, "density": {"method": "It's an input.", "g_per_cm3": 1.97}, "pressure": {"method": "The static pressure at that density, in r²SCAN+rVV10 by our DFT code.", "known_error": "It was within 1.5 GPa of VASP's in 19 films. It depends on the quench, and isn't a prediction of a deposited film's stress.", "gpa": 6.8}, "thermal_conductivity": {"method": "Calculated by the harmonic theory of Allen and Feldman, in r²SCAN+rVV10 without spin, by our plane-wave PAW DFT code. That relaxed the cell's atoms again at its volume, to 0.003 eV/Å, and found its force constants by perturbation theory, at 500 eV and the k-point (¼, ¼, ¼). They were interpolated to 4×4×4 wavevectors, with the long-ranged forces of the Born charges. A mode's diffusivity sums its couplings to the others by the heat flux, and we gave that sum's delta function a Gaussian's standard deviation of 2.1 meV, which is four spacings of the lower half of the modes. The modes have Bose–Einstein statistics, and the structure is frozen at every temperature. Anharmonicity, the long free paths of sound waves, any electrons' heat and a film's interfaces are left out.", "known_error": "It failed its check, and can read far too low. For 17 films of silicon nitride, silicon and carbon at room temperature, it gave a median 0.7 of the measured value, and 0.4 to 1.0 for eight in ten. It told them apart no better than one constant does. Hydrogenated silicon came out at a third of the measured value, and a bulk diamond-like carbon at under a tenth. Three carbon films read 0.8 to 1.5 at room temperature, and 0.4 to 0.9 at 100 K.", "cautions": ["Some of these results are doubtful; see the notes after them."], "at_300_k_w_per_m_k": 0.99, "along_x_y_and_z_at_300_k_w_per_m_k": [0.883, 1.14, 0.945], "by_temperature_w_per_m_k": {"100 K": 0.354, "150 K": 0.553, "200 K": 0.724, "250 K": 0.869, "300 K": 0.99, "400 K": 1.17, "500 K": 1.28, "600 K": 1.36}, "notes_on_the_results": {"cautions": ["In this cell, halving or doubling the Gaussian changes the value at 100 K by 19%."]}}, "dielectric_response": {"method": "Perturbation theory in r²SCAN+rVV10 by our DFT code, on a shifted 2×2×2 mesh, with the ions' part from the harmonic modes at Γ. One soft mode can dominate that part in a cell.", "known_error": "These weren't checked against measurements, and defect levels in a quenched cell's gap can inflate them. In 16 cells the electronic constant was a median 7% above that of a method in VASP, and the static one 11%.", "electronic_dielectric_constant": 5.51, "static_dielectric_constant": 7.52, "mean_born_charges_e": {"B": 0.67, "H": -0.01, "N": -1.87}}, "notes_on_the_results": {"remarks": ["1 of the 6 melts ended with crystallites or stacked layers, and is left out."]}, "run_times": ["r²SCAN+rVV10 relaxation, perturbation theory with a field and Allen–Feldman sums in our DFT code (136 atoms): 491 s on 16 vCPUs (AMD EPYC)."]}